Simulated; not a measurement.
{"series": "Decomposition of MBr3 in the gas", "what_changes": "the metal M", "about": "These values are gathered from the members' own records, and the series may have further members that aren't given here. A pair of members is compared in the methods that have both. The methods disagree on it if two put it in opposite orders, each by more than any stated margin, and it's otherwise too close to tell if one is within that margin. Signs are counted likewise. A percentage is null where the mean size is within the margin. Agreement between methods doesn't show that they're right.", "quantities": [{"quantity": "log10 of the forward rate per second of the first step of decomposition, or of a ceiling on it, at 300 °C", "methods_and_checks": ["Single points in Gaussian bases in the DFT code, on PBE0-D3(BJ) structures, for the single steps that a search with the learned potential OrbMol-v2 found likeliest. Saddles have transition-state theory's rates, and bonds that break without one a ceiling, from rejoining at every collision. The rates are for 10 Pa of the vapour in 100 Pa of N2, and are forward ones alone, so less is lost where the products rejoin. Surfaces, chains and routes of several steps aren't counted, and can be far faster. Against 5 measured rates of silanes' and aluminium alkyls' eliminations at high pressure, the rates were off by a mean factor of 18.1 in ωB97M-V, 19.8 in PBE0-D3(BJ) and 86.0 in r²SCAN-D4. As free-energy barriers, in ωB97M-V, 8 differences between them of over 0.2 eV (0.68 on average) were 29% off, and 100% had the right sign. So ωB97M-V missed our pass mark (tenfold, with differences under 50% off and 85% right in sign). No transition metal's rate was checked, nor the slowing at low pressure."], "members": [{"member": "AlBr3", "note": "In ωB97M-V at 300 °C the fastest is AlBr3 → AlBr2 + Br, which has only a ceiling. It's for single molecules, with no oligomer counted.", "ωB97M-V": -22.9, "PBE0-D3(BJ)": -22.2, "r²SCAN-D4": -22.6, "ωB97M(2)": -23.3, "CCSD(T)": -23.4}, {"member": "ScBr3", "note": "In ωB97M-V at 300 °C the fastest is ScBr3 → ScBr2 + Br, which has only a ceiling. The vapour is then mostly oligomers, whose own channels weren't calculated, so this is only the route through the few single molecules, and not the vapour's rate. Its own record has doubts.", "ωB97M-V": -25.2, "PBE0-D3(BJ)": -26.6, "r²SCAN-D4": -27.5, "ωB97M(2)": -27.4, "CCSD(T)": -30.4}, {"member": "TiBr3", "note": "In ωB97M-V at 300 °C the fastest is TiBr3 → TiBr2 + Br, which has only a ceiling. It's for single molecules, with no oligomer counted. Its own record has doubts.", "ωB97M-V": -17.4, "PBE0-D3(BJ)": -19.2, "r²SCAN-D4": -21.1, "ωB97M(2)": -19.4, "CCSD(T)": -19.8}, {"member": "ZrBr3", "note": "In ωB97M-V at 300 °C the fastest is ZrBr3 → ZrBr2 + Br, which has only a ceiling. It's for single molecules, with no oligomer counted. Its own record has doubts.", "ωB97M-V": -25.3, "PBE0-D3(BJ)": -25.8, "r²SCAN-D4": -26.4, "ωB97M(2)": -26.2, "CCSD(T)": -26.4}, {"member": "NbBr3", "note": "In ωB97M-V at 300 °C the fastest is NbBr3 → NbBr2 + Br, which has only a ceiling. It's for single molecules, with no oligomer counted.", "ωB97M-V": -17.8, "PBE0-D3(BJ)": -18.6, "r²SCAN-D4": -19.3, "ωB97M(2)": -18.4, "CCSD(T)": -18.2}, {"member": "MoBr3", "note": "In ωB97M-V at 300 °C the fastest is MoBr3 → MoBr2 + Br, which has only a ceiling. It's for single molecules, with no oligomer counted.", "ωB97M-V": -14.6, "PBE0-D3(BJ)": -15.8, "r²SCAN-D4": -16.6, "ωB97M(2)": -16.1, "CCSD(T)": -15.7}, {"member": "HfBr3", "note": "In ωB97M-V at 300 °C the fastest is HfBr3 → HfBr2 + Br, which has only a ceiling. It's for single molecules, with no oligomer counted. Its own record has doubts.", "ωB97M-V": -23.4, "PBE0-D3(BJ)": -25.8, "r²SCAN-D4": -27.1, "ωB97M(2)": -25.3, "CCSD(T)": -24.5}, {"member": "WBr3", "note": "In ωB97M-V at 300 °C the fastest is WBr3 → WBr2 + Br, which has only a ceiling. It's for single molecules, with no oligomer counted. Its own record has doubts.", "ωB97M-V": -18.6, "PBE0-D3(BJ)": -19.4, "r²SCAN-D4": -20.0, "ωB97M(2)": -19.7, "CCSD(T)": -19.1}], "agreement": {"margin": 0.5, "all methods": {"on_each_member's_sign": {"agree": 8, "disagree": 0}, "on_each_pair's_order": {"agree": 22, "disagree": 2, "too_close_to_tell": 4}}, "PBE0-D3(BJ) against ωB97M-V": {"on_each_member's_sign": {"agree": 8, "disagree": 0}, "on_each_pair's_order": {"agree": 23, "disagree": 0, "too_close_to_tell": 5}, "mean_difference": -1.03, "mean_absolute_difference_as_percent_of_the_mean_size": 5.8, "mean_absolute_difference_in_changes_between_members_as_percent_of_their_mean_size": 22.5}, "r²SCAN-D4 against ωB97M-V": {"on_each_member's_sign": {"agree": 8, "disagree": 0}, "on_each_pair's_order": {"agree": 22, "disagree": 2, "too_close_to_tell": 4}, "mean_difference": -1.93, "mean_absolute_difference_as_percent_of_the_mean_size": 9.7, "mean_absolute_difference_in_changes_between_members_as_percent_of_their_mean_size": 32.7}, "ωB97M(2) against ωB97M-V": {"on_each_member's_sign": {"agree": 8, "disagree": 0}, "on_each_pair's_order": {"agree": 24, "disagree": 0, "too_close_to_tell": 4}, "mean_difference": -1.32, "mean_absolute_difference_as_percent_of_the_mean_size": 6.4, "mean_absolute_difference_in_changes_between_members_as_percent_of_their_mean_size": 17.0}, "CCSD(T) against ωB97M-V": {"on_each_member's_sign": {"agree": 8, "disagree": 0}, "on_each_pair's_order": {"agree": 24, "disagree": 1, "too_close_to_tell": 3}, "mean_difference": -1.54, "mean_absolute_difference_as_percent_of_the_mean_size": 7.4, "mean_absolute_difference_in_changes_between_members_as_percent_of_their_mean_size": 33.3}}}]}